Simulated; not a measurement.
{"formula": "NaPr3Ge4O13", "space_group": "P-1", "property": "orbital make-up of the electronic states", "method": {"name": "r²SCAN, with Löwdin's projections of the states", "program": "our DFT code", "known_error": "In our tests on 61 crystals, our DFT code and VASP agreed within 0.05 eV on a centre and 1 point on a share nine times in ten, but another choice of orbitals often changes a share by 10 to 60% of itself, and typically moves a centre by 0.1 eV, or by 0.3 for an early metal's d and 0.7 for a metal's p."}, "notes": ["Our DFT code projects the states on free atoms' orbitals, made orthogonal by Löwdin's method, and our own script averages over energy, so counts and shares are approximate.", "A shell's centre is the mean energy of the middle 80% of its filled states, over all its element's atoms, and its marks are the means around their 10% and 90% points. Its count includes its share of the bonds, so a formally empty shell has one too.", "What a shell has below the lowest energy that is counted, as in the 2s bands of N, O and F, is left out, so its count can be short.", "Energies are from the valence-band top, and states are counted down to −12 eV, or −17 for Ge 4s. A shell may have gaps between its marks, so its centre is a mean and needn't be a level. Weight in a distant band can pull a mark far out, and the centre too.", "The shares of the highest filled and the lowest empty state are means over any states that are degenerate with them. Those within 0.3 eV can differ, since a flatter band nearby can outweigh that state.", "The d shell of Pr is wide enough to take in part of the neighbours' states, so its weight in the filled states can be too high.", "The remaining notes are on the crystal's structure and ground state.", "Pr is calculated as trivalent, with its 4f electrons held in the core, so their moment and levels are left out. Its PAW file is pslibrary's, regenerated with an added f projector that was set by agreement with VASP.", "Pr's filled 4f level can really lie above the anions' bands, and narrow the gap greatly.", "The gap in r²SCAN is usually too narrow, unless a real 4f level lies inside it."], "caution": "Some of these results are doubtful; see the notes after them.", "values": {"filled_shells": {"Pr 5d": {"electrons_per_atom": 1.1, "centre_eV": -2.44, "lower_mark_eV": -4.6, "upper_mark_eV": -1.0}, "Ge 4s": {"electrons_per_atom": 0.6, "centre_eV": -6.81, "lower_mark_eV": -9.8, "upper_mark_eV": -4.8}, "Ge 4p": {"electrons_per_atom": 1.0, "centre_eV": -3.75, "lower_mark_eV": -5.4, "upper_mark_eV": -2.1}, "O 2p": {"electrons_per_atom": 5.0, "centre_eV": -2.01, "lower_mark_eV": -4.9, "upper_mark_eV": -0.5}}, "shares_within_0.3_eV_of_the_valence_band_top_percent": {"O 2p": 95, "Pr 5d": 2, "Ge 4p": 1, "the rest": 2}, "shares_within_0.3_eV_of_the_conduction_band_bottom_percent": {"Ge 4s": 21, "O 2p": 14, "Pr 5d": 6, "Ge 4p": 4, "the rest": 55}, "shares_of_the_highest_filled_state_percent": {"O 2p": 95, "Pr 5d": 2, "Ge 4p": 1, "the rest": 2}, "shares_of_the_lowest_empty_state_percent": {"Ge 4s": 21, "O 2p": 12, "Pr 5d": 5, "Ge 4p": 3, "the rest": 60}}, "structure": {"cell": {"a": 6.884, "b": 7.122, "c": 11.959, "alpha": 102.26, "beta": 98.69, "gamma": 91.27}, "sites": [["Na", "2i", 0.1243, 0.3089, 0.3489], ["Pr", "2i", 0.0495, 0.8254, 0.3539], ["Pr", "2i", 0.2784, 0.5881, 0.8649], ["Pr", "2i", 0.4465, 0.9609, 0.1666], ["Ge", "2i", 0.1158, 0.1022, 0.8997], ["Ge", "2i", 0.2251, 0.4376, 0.1226], ["Ge", "2i", 0.3091, 0.6558, 0.5951], ["Ge", "2i", 0.4059, 0.2231, 0.5656], ["O", "2i", 0.0506, 0.2912, 0.0097], ["O", "2i", 0.0644, 0.5133, 0.2201], ["O", "2i", 0.1019, 0.9898, 0.1929], ["O", "2i", 0.1499, 0.6139, 0.4678], ["O", "2i", 0.1892, 0.0809, 0.5179], ["O", "2i", 0.2464, 0.2262, 0.8178], ["O", "2i", 0.2453, 0.808, 0.7158], ["O", "2i", 0.2868, 0.9518, 0.9553], ["O", "2i", 0.322, 0.4375, 0.6491], ["O", "2i", 0.3563, 0.609, 0.0726], ["O", "2i", 0.4081, 0.8537, 0.3446], ["O", "2i", 0.408, 0.2938, 0.1676], ["O", "2i", 0.4543, 0.2829, 0.4345]], "relaxed_in": "r²SCAN", "starting_structure": "a calculated one from the Materials Project"}, "ground_state": {"method": "r²SCAN", "program": "our DFT code", "energy_above_hull_meV_per_atom": 0, "magnetic_order_without_4f_moments": "none"}, "notes_on_the_results": {"notes": ["The rest of the states lies in shells that aren't named, such as most elements' outer s, or in no orbital, as between the atoms. At the conduction-band bottom it is so large that the named shells are a poor description. Most metals' empty p shells aren't projected on, so their neighbours' counts and shares take in part of that weight."]}, "run_times": {"this_property": ["Our DFT code, r²SCAN single point with density of states (42 atoms, 48 k-points, 320-point k-mesh for the density of states): 2.9 min on 16 vCPUs (AMD EPYC)."]}}